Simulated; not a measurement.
{"material": "Pt(001) on Li-ended LiAlO₂(101) (γ-LiAlO₂ structure)", "family": "metal films on oxides and halides", "design": {"metal": "Pt(001)", "substrate": "LiAlO2(101):Li"}, "interface": "Pt(001) on Li-ended LiAlO₂(101) (γ-LiAlO₂ structure)", "metal_structure": "fcc", "model": "A clean film on a clean face, at 0 K. It is strained to a common cell with at least six of its atoms to a layer, and never to a smaller one or a multiple of that, even where the two lattices match, so it usually meets the face at many different sites. The work of adhesion is the work to part them, or twice the metal's surface energy if that is less. The contact angle follows from it by the Young–Dupré equation.", "method": "r²SCAN+rVV10 with PAW at 450 eV, in the DFT code. The learned potential PET-MAD searched for the face's reconstruction and the film's placing, and DFT relaxed the lowest that it found, with the ceramic's lower half held and the film's outer layers rigid. There is no dipole correction. Each material's crystal and surface energy, and an insulator's band edges, were calculated once beforehand, and aren't among this design's timed runs.", "check_against_measurements": {"summary": "The work of adhesion was compared with published wetting, mostly read at second hand (Harding 1970, Ogino 1973, Li 1992, Gladkikh 2015, and others). Nearly all is of liquid drops, whose works were divided by 0.78, the median ratio of the liquids' measured tensions to the calculated surface energies. On 46 pairs, changes were 0.73 J/m² off, against 0.84 for predicting none, but changes of substrate alone were no better than predicting none, and Fe, Co and Ni on silica came out about 1 J/m² too low. So the least change is supported only for a change of metal. A single contact angle, fitted to all pairs, does better, at 0.60. Pairs that reacted in the laboratory were left out, though some are allowed here, such as Ti on MgO. The angle was not scored, and the height and the barrier are unchecked. Three pairs that were found later, on Y₂O₃ and BaTiO₃, were missed by 0.4 to 0.6 J/m², and leave those figures nearly as they are. Only 16 of the listed crystals were compared, so the rest are unchecked, as are films of Sb, Bi and compounds.", "properties": {"work of adhesion": {"bar": "missed, with an error in a change of 0.73 J/m² where at most 0.45 was allowed, and 73% of signs right where 80% were needed", "least_change_taken_as_resolved": "0.8 J/m²"}}, "failed": {"a work of adhesion's change between two substrates": "an error in a change of 0.68 J/m², against a bar of 0.45 and 0.60 for predicting no change"}}, "warnings": ["This face's ending names its highest atoms, or an ionic crystal's highest cation, which needn't make up its whole outer plane."], "work_of_adhesion_J_per_m2": 0.93, "work_to_part_J_per_m2": 0.93, "work_to_part_before_sides_relax_J_per_m2": 1.38, "work_to_part_by_PET_MAD_J_per_m2": 0.6, "given_back_as_sides_relax_J_per_m2": {"film": 0.12, "ceramic": 0.33}, "contact_angle_degrees": 129, "metal_surface_energy_J_per_m2": 2.5, "ceramic_surface_energy_mean_of_both_faces_J_per_m2": 1.73, "first_layer_above_highest_ceramic_atom_angstrom": 1.83, "first_layer_to_nearest_ceramic_atom": {"Pt–O": {"least_angstrom": 2.07, "mean_angstrom": 3.05, "film_atoms": 16, "film_atoms_near_the_least": 4, "near_means_within_angstrom": 0.35}, "Pt–Al": {"least_angstrom": 3.26, "mean_angstrom": 4.1, "film_atoms": 16, "film_atoms_near_the_least": 3, "near_means_within_angstrom": 0.35}, "Pt–Li": {"least_angstrom": 2.61, "mean_angstrom": 2.85, "film_atoms": 16, "film_atoms_near_the_least": 13, "near_means_within_angstrom": 0.35}}, "in_the_top_angstrom_of_a_cell_of_the_bare_face": "2 Li and 2 O", "area_angstrom2": 124.7, "film_principal_strains": [0.0292, -0.0175], "angle_as_laid_between_film_shortest_in_plane_bond_and_face_shortest_repeat_degrees": 46.3, "k_mesh": [3, 2, 1], "electron_barrier_with_HSE06_edges_eV": 3.26, "ceramic_HSE06_gap_on_its_mesh_eV": 6.59, "barrier_range_over_the_middle_atoms_eV": 0.54, "barrier_definition": "The bulk's HSE06 conduction edge, lined up on the electrostatic potential at the slab's middle atoms, less the slab's r²SCAN+rVV10 Fermi level. The range is the span of those atoms' line-ups. That span is between single sites of a thin, relaxed slab, and isn't the mean's error. In 173 test designs the innermost atoms alone moved the mean by at most about 0.25 eV.", "bulk_HSE06_and_r2SCAN_edges_seconds_on_16_CPUs": 29, "crystals": ["LiAlO₂ is indexed in P41212, with a = 5.143 Å, c = 6.233 Å, as DFT relaxed it. It started from the Crystallography Open Database's entry 4002659, which PET-MAD relaxed first."], "structure_relaxed_by_PET_MAD": {"cell_angstrom": [[-8.081, 0.0, 0.0], [0.0, -15.428, 0.0], [0.0, 0.0, 30.208]], "elements": ["O", "O", "O", "Al", "Al", "Al", "O", "O", "O", "O", "O", "O", "Al", "Al", "Al", "Al", "Al", "Al", "O", "O", "O", "O", "O", "O", "Al", "Al", "Al", "O", "O", "O", "Li", "Li", "Li", "O", "O", "O", "Li", "Li", "Li", "Li", "Li", "Li", "O", "O", "O", "Li", "Li", "Li", "O", "O", "O", "Al", "Al", "Al", "O", "O", "O", "O", "O", "O", "Al", "Al", "Al", "Al", "Al", "Al", "O", "O", "O", "O", "O", "O", "Al", "Al", "Al", "O", "O", "O", "Li", "Li", "Li", "O", "O", "O", "Li", "Li", "Li", "Li", "Li", "Li", "O", "O", "O", "Li", "Li", "Li", "O", "O", "O", "Al", "Al", "Al", "O", "O", "O", "O", "O", "O", "Al", "Al", "Al", "Al", "Al", "Al", "O", "O", "O", "O", "O", "O", "Al", "Al", "Al", "O", "O", "O", "Li", "Li", "Li", "O", "O", "O", "Li", "Li", "Li", "Li", "Li", "Li", "O", "O", "O", "Li", "Li", "Li", "Pt", "Pt", "Pt", "Pt", "Pt", "Pt", "Pt", "Pt", "Pt", "Pt", "Pt", "Pt", "Pt", "Pt", "Pt", "Pt", "Pt", "Pt", "Pt", "Pt", "Pt", "Pt", "Pt", "Pt", "Pt", "Pt", "Pt", "Pt", "Pt", "Pt", "Pt", "Pt", "Pt", "Pt", "Pt", "Pt", "Pt", "Pt", "Pt", "Pt", "Pt", "Pt", "Pt", "Pt", "Pt", "Pt", "Pt", "Pt", "Pt", "Pt", "Pt", "Pt", "Pt", "Pt", "Pt", "Pt", "Pt", "Pt", "Pt", "Pt", "Pt", "Pt", "Pt", "Pt"], "positions_angstrom": [[-4.962, -8.987, 5.5], [-4.962, -3.844, 5.5], [-4.962, -14.129, 5.5], [-6.441, -9.545, 6.029], [-6.441, -4.403, 6.029], [-6.441, -14.688, 6.029], [-7.016, -5.974, 5.919], [-7.016, -0.831, 5.919], [-7.016, -11.116, 5.919], [-2.26, -9.389, 6.5], [-2.26, -4.246, 6.5], [-2.26, -14.532, 6.5], [-2.227, -5.906, 6.811], [-2.227, -0.763, 6.811], [-2.227, -11.049, 6.811], [-3.824, -8.58, 6.714], [-3.824, -3.437, 6.714], [-3.824, -13.723, 6.714], [-3.62, -6.849, 6.876], [-3.62, -1.706, 6.876], [-3.62, -11.992, 6.876], [-7.287, -8.594, 7.191], [-7.287, -3.451, 7.191], [-7.287, -13.737, 7.191], [-7.358, -6.844, 7.348], [-7.358, -1.701, 7.348], [-7.358, -11.986, 7.348], [-0.974, -6.59, 7.739], [-0.974, -1.447, 7.739], [-0.974, -11.732, 7.739], [-1.046, -8.687, 7.747], [-1.046, -3.544, 7.747], [-1.046, -13.83, 7.747], [-4.386, -9.198, 8.312], [-4.386, -4.056, 8.312], [-4.386, -14.341, 8.312], [-4.598, -6.108, 8.351], [-4.598, -0.965, 8.351], [-4.598, -11.25, 8.351], [-6.155, -8.644, 8.861], [-6.155, -3.502, 8.861], [-6.155, -13.787, 8.861], [-6.369, -6.605, 8.8], [-6.369, -1.463, 8.8], [-6.369, -11.748, 8.8], [-1.721, -6.755, 9.482], [-1.721, -1.612, 9.482], [-1.721, -11.898, 9.482], [-1.756, -8.794, 9.534], [-1.756, -3.651, 9.534], [-1.756, -13.937, 9.534], [-3.392, -9.374, 9.764], [-3.392, -4.231, 9.764], [-3.392, -14.517, 9.764], [-3.394, -5.992, 9.971], [-3.394, -0.849, 9.971], [-3.394, -11.135, 9.971], [-7.113, -9.42, 10.343], [-7.113, -4.277, 10.343], [-7.113, -14.562, 10.343], [-6.919, -6.032, 10.374], [-6.919, -0.89, 10.374], [-6.919, -11.175, 10.374], [-0.527, -8.615, 10.778], [-0.527, -3.472, 10.778], [-0.527, -13.757, 10.778], [-0.321, -6.861, 10.824], [-0.321, -1.718, 10.824], [-0.321, -12.004, 10.824], [-4.084, -8.567, 11.161], [-4.084, -3.424, 11.161], [-4.084, -13.71, 11.161], [-4.077, -6.813, 11.372], [-4.077, -1.671, 11.372], [-4.077, -11.956, 11.372], [-5.699, -6.209, 11.633], [-5.71, -1.095, 11.64], [-5.702, -11.344, 11.646], [-5.734, -9.314, 11.813], [-5.712, -4.211, 11.834], [-5.748, -14.437, 11.801], [-1.084, -9.194, 12.355], [-1.058, -4.034, 12.35], [-1.082, -14.401, 12.323], [-1.247, -6.124, 12.352], [-1.252, -0.953, 12.353], [-1.25, -11.225, 12.388], [-2.89, -8.654, 12.787], [-2.855, -3.522, 12.822], [-2.859, -13.82, 12.874], [-3.047, -6.63, 12.785], [-3.063, -1.484, 12.802], [-3.065, -11.764, 12.796], [-6.483, -6.718, 13.324], [-6.51, -1.741, 13.229], [-6.55, -11.807, 13.38], [-6.53, -8.732, 13.438], [-6.482, -3.697, 13.555], [-6.565, -13.814, 13.386], [-0.062, -9.322, 13.794], [-0.051, -4.283, 13.777], [-0.07, -14.485, 13.782], [-0.078, -6.034, 13.921], [0.091, -0.826, 14.081], [-0.112, -11.07, 14.138], [-3.841, -9.355, 14.28], [-3.743, -4.284, 14.333], [-3.887, -14.581, 14.348], [-3.554, -6.048, 14.369], [-3.583, -0.897, 14.384], [-3.679, -11.119, 14.31], [-5.334, -8.546, 14.746], [-5.23, -3.51, 14.799], [-5.361, -13.684, 14.704], [-5.087, -6.789, 14.796], [-5.066, -1.74, 14.852], [-5.143, -11.931, 14.846], [-0.645, -8.531, 15.274], [-0.726, -3.489, 15.194], [-0.973, -13.712, 15.074], [-0.705, -6.751, 15.418], [-0.713, -1.738, 15.428], [-0.985, -11.994, 15.419], [-2.339, -6.216, 15.606], [-2.306, -1.068, 15.563], [-2.533, -11.23, 15.603], [-2.356, -9.289, 15.798], [-2.377, -4.275, 15.942], [-2.464, -14.573, 15.921], [-5.952, -9.204, 16.214], [-5.695, -3.956, 16.434], [-6.228, -14.307, 16.055], [-5.674, -5.9, 16.436], [-6.416, -0.581, 15.395], [-4.773, -10.558, 16.694], [-7.072, -7.965, 17.009], [-5.561, -2.083, 16.922], [-6.518, -12.633, 16.819], [-7.582, -6.197, 16.608], [-7.545, -1.434, 16.658], [-8.2, -11.689, 16.921], [-7.607, -4.136, 16.678], [-7.719, -14.909, 16.904], [-7.577, -10.05, 16.28], [-9.383, -7.866, 18.852], [-7.532, -5.874, 18.668], [-9.362, -11.688, 18.684], [-7.306, -9.723, 18.974], [-5.278, -7.784, 18.881], [-11.339, -5.948, 18.803], [-9.478, -15.487, 18.89], [-7.347, -13.628, 19.062], [-5.286, -11.681, 18.979], [-11.362, -9.704, 18.85], [-9.507, -19.381, 18.778], [-7.616, -17.435, 18.652], [-5.344, -15.53, 18.847], [-11.411, -13.63, 18.847], [-5.255, -19.558, 18.562], [-11.446, -17.468, 18.804], [-11.35, -7.784, 20.804], [-9.331, -5.852, 20.773], [-11.246, -11.663, 20.704], [-9.317, -9.743, 20.796], [-7.31, -7.758, 20.783], [-5.35, -5.818, 20.716], [-11.416, -15.579, 20.79], [-9.364, -13.606, 20.812], [-7.314, -11.658, 20.847], [-5.259, -9.726, 20.816], [-11.435, -19.392, 20.74], [-9.362, -17.496, 20.776], [-7.334, -15.61, 20.8], [-5.274, -13.614, 20.832], [-7.34, -19.366, 20.619], [-5.366, -17.522, 20.687], [-9.317, -7.815, 22.745], [-7.297, -5.886, 22.745], [-9.317, -11.672, 22.745], [-7.297, -9.743, 22.745], [-5.277, -7.815, 22.745], [-11.337, -5.886, 22.745], [-9.317, -15.529, 22.745], [-7.297, -13.6, 22.745], [-5.277, -11.672, 22.745], [-11.337, -9.743, 22.745], [-9.317, -19.386, 22.745], [-7.297, -17.457, 22.745], [-5.277, -15.529, 22.745], [-11.337, -13.6, 22.745], [-5.277, -19.386, 22.745], [-11.337, -17.457, 22.745], [-11.337, -7.815, 24.708], [-9.317, -5.886, 24.708], [-11.337, -11.672, 24.708], [-9.317, -9.743, 24.708], [-7.297, -7.815, 24.708], [-5.277, -5.886, 24.708], [-11.337, -15.529, 24.708], [-9.317, -13.6, 24.708], [-7.297, -11.672, 24.708], [-5.277, -9.743, 24.708], [-11.337, -19.386, 24.708], [-9.317, -17.457, 24.708], [-7.297, -15.529, 24.708], [-5.277, -13.6, 24.708], [-7.297, -19.386, 24.708], [-5.277, -17.457, 24.708]]}, "structure_relaxed_by_DFT": {"cell_angstrom": [[-8.081, 0.0, 0.0], [0.0, -15.428, 0.0], [0.0, 0.0, 30.208]], "elements": ["O", "O", "O", "Al", "Al", "Al", "O", "O", "O", "O", "O", "O", "Al", "Al", "Al", "Al", "Al", "Al", "O", "O", "O", "O", "O", "O", "Al", "Al", "Al", "O", "O", "O", "Li", "Li", "Li", "O", "O", "O", "Li", "Li", "Li", "Li", "Li", "Li", "O", "O", "O", "Li", "Li", "Li", "O", "O", "O", "Al", "Al", "Al", "O", "O", "O", "O", "O", "O", "Al", "Al", "Al", "Al", "Al", "Al", "O", "O", "O", "O", "O", "O", "Al", "Al", "Al", "O", "O", "O", "Li", "Li", "Li", "O", "O", "O", "Li", "Li", "Li", "Li", "Li", "Li", "O", "O", "O", "Li", "Li", "Li", "O", "O", "O", "Al", "Al", "Al", "O", "O", "O", "O", "O", "O", "Al", "Al", "Al", "Al", "Al", "Al", "O", "O", "O", "O", "O", "O", "Al", "Al", "Al", "O", "O", "O", "Li", "Li", "Li", "O", "O", "O", "Li", "Li", "Li", "Li", "Li", "Li", "O", "O", "O", "Li", "Li", "Li", "Pt", "Pt", "Pt", "Pt", "Pt", "Pt", "Pt", "Pt", "Pt", "Pt", "Pt", "Pt", "Pt", "Pt", "Pt", "Pt", "Pt", "Pt", "Pt", "Pt", "Pt", "Pt", "Pt", "Pt", "Pt", "Pt", "Pt", "Pt", "Pt", "Pt", "Pt", "Pt", "Pt", "Pt", "Pt", "Pt", "Pt", "Pt", "Pt", "Pt", "Pt", "Pt", "Pt", "Pt", "Pt", "Pt", "Pt", "Pt", "Pt", "Pt", "Pt", "Pt", "Pt", "Pt", "Pt", "Pt", "Pt", "Pt", "Pt", "Pt", "Pt", "Pt", "Pt", "Pt"], "positions_angstrom": [[-4.962, -8.987, 5.5], [-4.962, -3.844, 5.5], [-4.962, -14.129, 5.5], [-6.441, -9.545, 6.029], [-6.441, -4.403, 6.029], [-6.441, -14.688, 6.029], [-7.016, -5.974, 5.919], [-7.016, -0.831, 5.919], [-7.016, -11.116, 5.919], [-2.26, -9.389, 6.5], [-2.26, -4.246, 6.5], [-2.26, -14.532, 6.5], [-2.227, -5.906, 6.811], [-2.227, -0.763, 6.811], [-2.227, -11.049, 6.811], [-3.824, -8.58, 6.714], [-3.824, -3.437, 6.714], [-3.824, -13.723, 6.714], [-3.62, -6.849, 6.876], [-3.62, -1.706, 6.876], [-3.62, -11.992, 6.876], [-7.287, -8.594, 7.191], [-7.287, -3.451, 7.191], [-7.287, -13.737, 7.191], [-7.358, -6.844, 7.348], [-7.358, -1.701, 7.348], [-7.358, -11.986, 7.348], [-0.974, -6.59, 7.739], [-0.974, -1.447, 7.739], [-0.974, -11.732, 7.739], [-1.046, -8.687, 7.747], [-1.046, -3.544, 7.747], [-1.046, -13.83, 7.747], [-4.386, -9.198, 8.312], [-4.386, -4.056, 8.312], [-4.386, -14.341, 8.312], [-4.598, -6.108, 8.351], [-4.598, -0.965, 8.351], [-4.598, -11.25, 8.351], [-6.155, -8.644, 8.861], [-6.155, -3.502, 8.861], [-6.155, -13.787, 8.861], [-6.369, -6.605, 8.8], [-6.369, -1.463, 8.8], [-6.369, -11.748, 8.8], [-1.721, -6.755, 9.482], [-1.721, -1.612, 9.482], [-1.721, -11.898, 9.482], [-1.756, -8.794, 9.534], [-1.756, -3.651, 9.534], [-1.756, -13.937, 9.534], [-3.392, -9.374, 9.764], [-3.392, -4.231, 9.764], [-3.392, -14.517, 9.764], [-3.394, -5.992, 9.971], [-3.394, -0.849, 9.971], [-3.394, -11.135, 9.971], [-7.113, -9.42, 10.343], [-7.113, -4.277, 10.343], [-7.113, -14.562, 10.343], [-6.919, -6.032, 10.374], [-6.919, -0.89, 10.374], [-6.919, -11.175, 10.374], [-0.527, -8.615, 10.778], [-0.527, -3.472, 10.778], [-0.527, -13.757, 10.778], [-0.321, -6.861, 10.824], [-0.321, -1.718, 10.824], [-0.321, -12.004, 10.824], [-4.084, -8.567, 11.161], [-4.084, -3.424, 11.161], [-4.084, -13.71, 11.161], [-4.077, -6.813, 11.372], [-4.077, -1.671, 11.372], [-4.077, -11.956, 11.372], [-5.698, -6.206, 11.634], [-5.708, -1.088, 11.642], [-5.702, -11.345, 11.649], [-5.735, -9.311, 11.803], [-5.709, -4.212, 11.824], [-5.747, -14.439, 11.793], [-1.082, -9.204, 12.357], [-1.062, -4.038, 12.347], [-1.086, -14.388, 12.333], [-1.25, -6.117, 12.338], [-1.253, -0.955, 12.348], [-1.254, -11.226, 12.375], [-2.889, -8.654, 12.787], [-2.858, -3.524, 12.814], [-2.882, -13.838, 12.834], [-3.04, -6.634, 12.782], [-3.06, -1.486, 12.802], [-3.061, -11.777, 12.796], [-6.48, -6.726, 13.31], [-6.507, -1.748, 13.218], [-6.54, -11.816, 13.374], [-6.526, -8.738, 13.436], [-6.475, -3.699, 13.551], [-6.551, -13.821, 13.394], [-0.059, -9.326, 13.79], [-0.045, -4.288, 13.762], [-0.059, -14.492, 13.771], [-0.076, -6.039, 13.904], [0.095, -0.832, 14.066], [-0.1, -11.076, 14.153], [-3.83, -9.367, 14.294], [-3.737, -4.284, 14.339], [-3.86, -14.579, 14.351], [-3.549, -6.05, 14.361], [-3.575, -0.903, 14.384], [-3.67, -11.131, 14.306], [-5.325, -8.549, 14.739], [-5.224, -3.51, 14.796], [-5.339, -13.695, 14.707], [-5.082, -6.794, 14.781], [-5.058, -1.742, 14.854], [-5.138, -11.937, 14.856], [-0.631, -8.533, 15.278], [-0.72, -3.5, 15.183], [-0.903, -13.755, 15.138], [-0.705, -6.749, 15.397], [-0.71, -1.75, 15.408], [-0.977, -12.017, 15.419], [-2.334, -6.216, 15.598], [-2.294, -1.068, 15.555], [-2.526, -11.266, 15.598], [-2.346, -9.294, 15.841], [-2.37, -4.285, 15.922], [-2.487, -14.576, 15.91], [-5.944, -9.202, 16.209], [-5.7, -3.955, 16.43], [-6.194, -14.316, 16.065], [-5.682, -5.902, 16.387], [-6.409, -0.579, 15.392], [-4.775, -10.579, 16.634], [-7.103, -7.977, 16.957], [-5.57, -2.061, 16.886], [-6.478, -12.611, 16.759], [-7.575, -6.183, 16.576], [-7.542, -1.422, 16.628], [-8.179, -11.694, 16.908], [-7.605, -4.148, 16.641], [-7.881, -14.776, 16.689], [-7.551, -10.078, 16.236], [-9.391, -7.889, 18.831], [-7.502, -5.929, 18.646], [-9.369, -11.691, 18.644], [-7.311, -9.721, 18.946], [-5.274, -7.804, 18.841], [-11.327, -5.948, 18.781], [-9.463, -15.472, 18.848], [-7.347, -13.647, 18.994], [-5.309, -11.685, 18.936], [-11.382, -9.738, 18.825], [-9.458, -19.383, 18.8], [-7.611, -17.395, 18.622], [-5.328, -15.527, 18.814], [-11.415, -13.615, 18.8], [-5.217, -19.53, 18.543], [-11.422, -17.459, 18.786], [-11.365, -7.798, 20.759], [-9.336, -5.872, 20.734], [-11.276, -11.678, 20.677], [-9.343, -9.762, 20.742], [-7.321, -7.767, 20.744], [-5.35, -5.838, 20.676], [-11.413, -15.567, 20.744], [-9.376, -13.604, 20.752], [-7.344, -11.676, 20.78], [-5.278, -9.736, 20.772], [-11.437, -19.398, 20.702], [-9.356, -17.481, 20.741], [-7.332, -15.601, 20.753], [-5.284, -13.619, 20.779], [-7.325, -19.376, 20.589], [-5.367, -17.521, 20.648], [-9.337, -7.822, 22.654], [-7.317, -5.893, 22.654], [-9.337, -11.679, 22.654], [-7.317, -9.75, 22.654], [-5.297, -7.822, 22.654], [-11.357, -5.893, 22.654], [-9.337, -15.536, 22.654], [-7.317, -13.607, 22.654], [-5.297, -11.679, 22.654], [-11.357, -9.75, 22.654], [-9.337, -19.393, 22.654], [-7.317, -17.464, 22.654], [-5.297, -15.536, 22.654], [-11.357, -13.607, 22.654], [-5.297, -19.393, 22.654], [-11.357, -17.464, 22.654], [-11.357, -7.822, 24.617], [-9.337, -5.893, 24.617], [-11.357, -11.679, 24.617], [-9.337, -9.75, 24.617], [-7.317, -7.822, 24.617], [-5.297, -5.893, 24.617], [-11.357, -15.536, 24.617], [-9.337, -13.607, 24.617], [-7.317, -11.679, 24.617], [-5.297, -9.75, 24.617], [-11.357, -19.393, 24.617], [-9.337, -17.464, 24.617], [-7.317, -15.536, 24.617], [-5.297, -13.607, 24.617], [-7.317, -19.393, 24.617], [-5.297, -17.464, 24.617]]}, "run_times": ["search of a film's placings with PET-MAD (208 atoms): 179 s on 16 vCPUs (Intel Xeon).", "r²SCAN+rVV10 relaxation of a slab, 5 runs (64 to 208 atoms): 75 to 1,067 s each on 16 vCPUs (AMD EPYC, Intel Xeon).", "r²SCAN+rVV10 levels of a slab (208 atoms): 139 s on 16 vCPUs (AMD EPYC)."]}